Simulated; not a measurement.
{"material": "amorphous SiO₂/largely crystalline HfO₂ with an oxide layer of 75% Mg and 25% Ca", "family": "dipole layers between amorphous silica and largely crystalline hafnia", "design": {"dopant": "Mg", "codopant": "Ca", "share": 25}, "added_cations_1e14_per_cm2": {"Ca": 1.81, "Mg": 5.44}, "method": "Learned potentials made this structure. NEP89 quenched the two films, and PET-MAD relaxed them, and then, with every mass set to 25 u, melted the middle of the stack at 5000 K, held it at 3200 K for 4.5 ps, cooled it to 1400 K in 9 ps and then to 100 K, and relaxed it. r²SCAN at 500 eV (PAW, Γ point, dipole correction) then relaxed it for up to 12 steps, towards 0.12 eV/Å. Atoms tagged 0 stayed where the potentials put them, and those tagged 2 moved as one body. The undoped stacks' and crystalline oxides' values were calculated beforehand in the DFT code, with the same PAW files. A threshold shift is the vacuum step of a blank, which is the same stack with a layer of HfO₂, less this stack's.", "check_against_measurements": "This method missed its check: for six elements, differences between mean shifts were 0.32 V off, where 0.25 was allowed and predicting no change gives 0.44. That supports a large change's direction, and not its size. The other quantities are unchecked. No measured shift was compared for Ca.", "limits": "There is no silicon channel, gate metal or fixed charge, and the layer was put at the interface by hand. The potentials have no explicit long-range electrostatics. PET-MAD's energies favour large dipoles more than r²SCAN's do, so it probably exaggerates differences between layers. The slab's free faces can set its gap. The melt's height is fixed by an assumed volume for each oxide, which the added thickness mostly repeats.", "note": "This is one small glass. Its step scatters from glass to glass by 0.6 to 1.2 V, depending on the layer, so only the mean of many is a prediction. A state's shares are as the DFT code divides it among the atoms, and another division would give other shares.", "zero_of_the_shifts": "The blank only adds HfO₂ to HfO₂, which should shift nothing, yet its vacuum step lies 0.26 ± 0.05 V from that of the stack with no layer, for an unknown cause. So the zero of these shifts is unsure by about that much, and those from the blank were mostly more negative than the measured ones.", "threshold_shift_of_all_cells_V": {"mean": -0.391, "standard_error": 0.074, "cells": 128, "mean_from_the_stack_with_no_layer": -0.126}, "r2SCAN": {"vacuum_step_hafnia_less_silica_eV": -1.313, "slab_gap_eV": 4.175, "highest_filled_state_shares": {"O": 0.94, "Si": 0.04, "Hf": 0.0, "Mg": 0.01, "Ca": 0.0}, "lowest_empty_state_shares": {"O": 0.39, "Si": 0.0, "Hf": 0.6, "Mg": 0.0, "Ca": 0.0}, "threshold_shift_V": 0.315, "largest_force_left_eV_per_angstrom": 0.298, "dopants": {"Ca": {"effective_coordination_number": 4.48, "oxygen_bond_angstrom": 2.374, "share_of_its_oxygens_on_Si": 0.45, "share_of_its_oxygens_on_Hf": 0.64}, "Mg": {"effective_coordination_number": 4.57, "oxygen_bond_angstrom": 2.034, "share_of_its_oxygens_on_Si": 0.5, "share_of_its_oxygens_on_Hf": 0.67}}, "Si_O_Si_bridges": 42, "oxygens_on_one_Si": 13, "O_O_bonds": 0}, "structure_from_the_learned_potentials": {"cell_angstrom": [10.5, 10.5, 28.0], "elements": "O O Si Si Si Si O Si O O O Si O O O O O O O O Si Si Si Si O O O O O O O Si O O O O O O Si O Si O O O Si Si Si Si O O Si Si Si O O O Si O O O O O O Si Si Si O O O O O O Hf O O O Hf O Hf O O Hf Hf O Hf O O O O Hf O Hf Hf O O O O O O O O O O O O O O O O Hf O O Hf Hf O Hf O O O O Hf Hf Hf O Hf Hf Hf Hf O O O O O O Hf O O O O Hf Hf O O Hf O O Mg O O O Mg O O Mg Mg O Mg Mg Ca Ca", "tags": "0100001111100111010100100100001000100110110110111110111110110001001100001121112222212221222111221122212121111112122221121212122112112221121121211111111111111111", "positions_angstrom": [[1.488, 1.186, 6.85], [3.596, 1.457, 9.923], [5.208, 3.607, 6.194], [2.001, 6.512, 8.415], [0.108, 1.765, 7.544], [2.524, 10.424, 6.624], [7.649, 3.204, 17.253], [7.591, 0.889, 15.432], [4.373, 3.397, 11.753], [4.054, 0.668, 12.357], [6.789, 3.854, 9.787], [10.142, 4.735, 7.844], [2.964, 9.984, 8.143], [9.645, 8.495, 9.982], [4.723, 9.689, 10.215], [9.08, 0.748, 15.983], [0.076, 7.246, 5.05], [8.999, 8.053, 12.467], [6.92, 10.474, 6.063], [5.685, 9.08, 12.726], [5.449, 0.636, 6.396], [6.545, 5.991, 6.336], [7.579, 6.134, 15.028], [3.738, 6.014, 6.059], [5.057, 3.62, 7.81], [4.587, 5.247, 9.925], [7.717, 6.801, 5.58], [5.443, 2.107, 5.717], [2.614, 6.814, 5.226], [1.752, 9.341, 5.692], [2.342, 7.237, 9.792], [5.653, 4.68, 8.874], [9.348, 0.839, 7.035], [1.266, 7.563, 7.419], [7.028, 8.045, 10.344], [9.539, 5.99, 7.024], [3.376, 6.123, 7.644], [3.34, 8.468, 12.012], [8.317, 3.874, 10.298], [9.103, 8.836, 6.165], [4.434, 9.654, 11.81], [10.437, 1.476, 9.201], [10.342, 3.314, 7.064], [8.872, 2.423, 11.084], [4.372, 5.04, 11.541], [9.23, 7.217, 5.98], [3.421, 2.036, 11.484], [6.246, 8.901, 14.297], [5.447, 5.838, 12.396], [9.212, 4.332, 9.079], [9.546, 0.945, 10.499], [4.172, 0.146, 9.022], [2.388, 7.298, 11.401], [5.114, 8.852, 15.414], [8.562, 4.771, 11.601], [0.913, 7.795, 11.867], [10.108, 8.751, 11.523], [7.96, 9.428, 8.26], [2.04, 2.482, 12.114], [8.161, 0.112, 10.375], [6.523, 4.466, 5.768], [3.907, 4.44, 5.631], [3.986, 0.092, 5.877], [8.088, 9.047, 9.783], [1.427, 7.761, 5.802], [8.323, 10.082, 6.833], [2.18, 2.515, 15.261], [2.899, 5.81, 11.89], [5.176, 6.732, 5.869], [1.083, 5.178, 8.455], [6.45, 5.825, 7.986], [5.37, 0.556, 8.016], [7.44, 1.74, 18.765], [5.406, 7.937, 18.388], [7.511, 4.282, 21.127], [9.214, 0.488, 19.132], [2.033, 9.45, 17.351], [9.393, 5.89, 19.294], [7.512, 8.063, 22.506], [0.516, 6.816, 20.925], [4.011, 4.288, 21.137], [5.762, 5.399, 21.41], [4.01, 8.066, 22.512], [0.293, 3.119, 17.11], [5.762, 0.155, 21.419], [0.511, 4.287, 21.136], [9.261, 1.517, 22.899], [5.808, 0.359, 19.232], [2.26, 1.522, 22.906], [4.011, 2.818, 22.53], [5.762, 1.519, 22.897], [0.55, 1.742, 18.792], [7.267, 7.193, 18.804], [3.793, 0.115, 17.211], [2.262, 9.214, 22.943], [2.261, 3.967, 22.95], [10.156, 2.785, 13.99], [2.361, 2.808, 18.616], [9.258, 3.962, 22.948], [0.514, 9.541, 21.127], [4.004, 1.569, 20.943], [7.589, 5.648, 17.634], [2.26, 6.772, 22.89], [1.9, 8.124, 15.745], [7.51, 1.564, 20.941], [6.582, 0.847, 16.72], [0.439, 5.562, 13.665], [5.734, 2.881, 18.976], [0.526, 5.631, 17.224], [5.881, 4.364, 17.522], [4.32, 2.901, 16.874], [3.999, 6.817, 20.926], [9.266, 4.388, 17.82], [0.513, 8.064, 22.511], [5.763, 9.21, 22.938], [2.261, 0.16, 21.424], [7.511, 9.537, 21.12], [0.177, 8.495, 17.871], [10.386, 10.43, 11.534], [4.01, 9.541, 21.127], [0.669, 6.52, 15.384], [0.511, 2.817, 22.531], [4.032, 1.571, 18.721], [9.262, 6.767, 22.878], [0.696, 6.875, 18.861], [9.261, 5.398, 21.41], [2.261, 5.404, 21.415], [3.958, 6.638, 18.868], [2.316, 5.247, 15.273], [5.764, 3.964, 22.949], [5.724, 5.554, 19.296], [7.744, 8.762, 17.781], [5.76, 6.77, 22.877], [0.513, 1.569, 20.944], [7.511, 2.815, 22.527], [2.224, 5.574, 19.347], [2.211, 0.356, 19.305], [9.26, 9.208, 22.936], [4.019, 5.425, 17.256], [8.496, 3.236, 13.241], [9.263, 0.154, 21.42], [8.101, 5.029, 13.954], [7.51, 6.811, 20.923], [2.419, 3.845, 16.769], [9.289, 3.014, 19.221], [0.777, 0.499, 17.138], [6.708, 7.297, 12.031], [7.307, 10.061, 14.52], [2.529, 8.039, 18.678], [6.942, 7.419, 14.133], [5.785, 9.628, 17.453], [6.204, 5.501, 15.653], [7.301, 2.111, 14.366], [1.446, 3.713, 13.601], [0.248, 1.771, 15.621], [9.033, 6.642, 15.585], [9.34, 9.842, 17.473], [9.465, 6.172, 12.677], [4.207, 6.588, 15.171], [4.167, 1.321, 15.287]]}, "structure_after_r2SCAN": {"cell_angstrom": [10.5, 10.5, 28.0], "elements": "O O Si Si Si Si O Si O O O Si O O O O O O O O Si Si Si Si O O O O O O O Si O O O O O O Si O Si O O O Si Si Si Si O O Si Si Si O O O Si O O O O O O Si Si Si O O O O O O Hf O O O Hf O Hf O O Hf Hf O Hf O O O O Hf O Hf Hf O O O O O O O O O O O O O O O O Hf O O Hf Hf O Hf O O O O Hf Hf Hf O Hf Hf Hf Hf O O O O O O Hf O O O O Hf Hf O O Hf O O Mg O O O Mg O O Mg Mg O Mg Mg Ca Ca", "tags": "0100001111100111010100100100001000100110110110111110111110110001001100001121112222212221222111221122212121111112122221121212122112112221121121211111111111111111", "positions_angstrom": [[1.488, 1.186, 6.85], [3.644, 1.462, 9.885], [5.208, 3.607, 6.194], [2.001, 6.512, 8.415], [0.108, 1.765, 7.544], [2.524, 10.424, 6.624], [7.825, 3.298, 16.952], [7.833, 0.838, 15.173], [4.393, 3.384, 11.754], [4.117, 0.639, 12.316], [6.786, 3.887, 9.796], [10.142, 4.735, 7.844], [2.964, 9.984, 8.143], [9.76, 8.632, 9.943], [4.753, 9.671, 10.178], [9.345, 0.758, 15.645], [0.076, 7.246, 5.05], [9.095, 8.196, 12.401], [6.92, 10.474, 6.063], [5.835, 9.058, 12.63], [5.449, 0.636, 6.396], [6.545, 5.991, 6.336], [7.802, 6.131, 15.151], [3.738, 6.014, 6.059], [5.057, 3.62, 7.81], [4.589, 5.254, 9.923], [7.717, 6.801, 5.58], [5.443, 2.107, 5.717], [2.614, 6.814, 5.226], [1.752, 9.341, 5.692], [2.348, 7.236, 9.789], [5.653, 4.68, 8.874], [9.348, 0.839, 7.035], [1.266, 7.563, 7.419], [7.137, 8.041, 10.311], [9.539, 5.99, 7.024], [3.376, 6.123, 7.644], [3.527, 8.37, 12.006], [8.304, 3.985, 10.333], [9.103, 8.836, 6.165], [4.544, 9.614, 11.776], [10.456, 1.537, 9.19], [10.342, 3.314, 7.064], [8.896, 2.53, 11.05], [4.358, 5.023, 11.523], [9.23, 7.217, 5.98], [3.456, 2.018, 11.426], [6.489, 8.818, 14.152], [5.403, 5.823, 12.42], [9.216, 4.422, 9.118], [9.57, 1.035, 10.491], [4.172, 0.146, 9.022], [2.436, 7.323, 11.392], [5.375, 8.773, 15.28], [8.422, 4.897, 11.668], [1.077, 8.046, 11.867], [10.212, 8.879, 11.495], [7.96, 9.428, 8.26], [2.047, 2.463, 11.947], [8.199, 0.177, 10.354], [6.523, 4.466, 5.768], [3.907, 4.44, 5.631], [3.986, 0.092, 5.877], [8.17, 9.094, 9.784], [1.427, 7.761, 5.802], [8.323, 10.082, 6.833], [2.405, 2.481, 14.933], [2.899, 5.798, 11.852], [5.176, 6.732, 5.869], [1.083, 5.178, 8.455], [6.45, 5.825, 7.986], [5.37, 0.556, 8.016], [7.654, 1.719, 18.404], [5.68, 7.895, 18.096], [7.742, 4.226, 20.73], [9.463, 0.444, 18.753], [2.309, 9.423, 16.963], [9.551, 5.837, 18.87], [7.742, 8.007, 22.109], [0.747, 6.76, 20.527], [4.242, 4.231, 20.739], [5.993, 5.342, 21.013], [4.24, 8.009, 22.114], [0.529, 3.088, 16.749], [5.992, 0.098, 21.021], [0.742, 4.23, 20.739], [9.492, 1.461, 22.502], [6.017, 0.296, 18.886], [2.491, 1.466, 22.509], [4.242, 2.762, 22.133], [5.992, 1.463, 22.499], [0.788, 1.682, 18.412], [7.551, 7.148, 18.397], [4.035, 0.116, 16.821], [2.492, 9.158, 22.546], [2.492, 3.91, 22.552], [10.337, 2.819, 13.763], [2.592, 2.759, 18.246], [9.488, 3.906, 22.551], [0.745, 9.484, 20.729], [4.234, 1.512, 20.546], [8.001, 5.889, 16.851], [2.491, 6.715, 22.492], [2.215, 8.148, 15.344], [7.741, 1.508, 20.544], [6.922, 0.816, 16.528], [0.566, 5.633, 13.326], [5.919, 2.803, 18.613], [0.732, 5.614, 16.823], [5.969, 4.269, 17.077], [4.545, 2.879, 16.48], [4.23, 6.76, 20.528], [9.524, 4.318, 17.413], [0.744, 8.008, 22.114], [5.994, 9.154, 22.541], [2.492, 0.104, 21.027], [7.742, 9.481, 20.723], [0.445, 8.455, 17.472], [10.433, 10.566, 11.523], [4.24, 9.485, 20.729], [0.901, 6.595, 15.016], [0.742, 2.761, 22.134], [4.253, 1.523, 18.351], [9.493, 6.711, 22.481], [0.931, 6.833, 18.464], [9.492, 5.342, 21.013], [2.492, 5.348, 21.018], [4.208, 6.603, 18.478], [2.492, 5.186, 14.864], [5.995, 3.908, 22.552], [6.055, 5.486, 18.807], [8.011, 8.749, 17.478], [5.99, 6.714, 22.48], [0.744, 1.513, 20.546], [7.742, 2.759, 22.13], [2.444, 5.539, 18.964], [2.442, 0.29, 18.919], [9.491, 9.151, 22.539], [4.125, 5.367, 16.91], [8.626, 3.279, 13.182], [9.494, 0.098, 21.022], [8.38, 4.892, 14.233], [7.74, 6.754, 20.525], [2.606, 3.837, 16.408], [9.53, 2.975, 18.832], [1.041, 0.46, 16.756], [6.736, 7.172, 11.903], [7.551, 9.975, 14.34], [2.779, 7.972, 18.261], [7.124, 7.305, 13.999], [6.015, 9.592, 17.163], [6.242, 5.445, 15.382], [7.408, 2.038, 14.147], [1.567, 3.832, 13.336], [0.527, 1.716, 15.244], [9.37, 6.93, 15.042], [9.607, 9.809, 17.088], [9.363, 6.341, 12.921], [4.394, 6.526, 14.672], [4.336, 1.332, 14.856]]}, "run_times": ["melt and quench of 2 cells with the learned potential PET-MAD, 64 runs (160 atoms): 2,763 to 6,867 s each on 4 vCPUs (AMD EPYC).", "r²SCAN relaxation, 128 runs (160 atoms): 96 to 1,149 s each on 16 vCPUs (AMD EPYC, Intel Xeon).", "HSE06 single point, 4 runs (160 atoms): 396 to 776 s each on 16 vCPUs (AMD EPYC, Intel Xeon)."]}